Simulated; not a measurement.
{"series": "Ions by the loss of Cl from IrHClₙ, in the gas", "what_changes": "the number of Cl ligands, n", "about": "These values are gathered from the members' own records, and the series may have further members that aren't given here. A pair of members is compared in the methods that have both. The methods disagree on it if two put it in opposite orders, each by more than any stated margin, and it's otherwise too close to tell if one is within that margin. Signs are counted likewise. A percentage is null where the mean size is within the margin. Agreement between methods doesn't show that they're right.", "quantities": [{"quantity": "the threshold at 0 K of dissociative attachment, with the electron on what is lost, in eV", "methods_and_checks": ["A threshold is the least energy that an electron has to bring for the parts at rest, with no barrier or resonance calculated, and a negative one means that the step gives out energy. Single points in PySCF, in a triple-zeta basis with diffuse functions (quadruple zeta for CCSD(T)), on ωB97X-D3(BJ) structures, with a shared spin–orbit shift and, unless the value is vertical, zero-point energy. A member may never have been made. Each ion has the lowest form that any start reached. Other isomers weren't searched for, and may lie lower. Thresholds of attachment aren't checked against measurements."], "members": [{"member": "e⁻ + IrHCl → IrH + Cl⁻", "ωB97M-V": -0.18, "PBE0-D3(BJ)": -0.14, "r²SCAN-D4": -0.09, "B2GP-PLYP-D3(BJ)": -0.18, "CCSD(T)": -0.2}, {"member": "e⁻ + IrHCl2 → IrHCl + Cl⁻", "ωB97M-V": 0.12, "PBE0-D3(BJ)": 0.34, "r²SCAN-D4": 0.55, "B2GP-PLYP-D3(BJ)": 0.26, "CCSD(T)": 0.25}, {"member": "e⁻ + IrHCl3 → IrHCl2 + Cl⁻", "ωB97M-V": -1.25, "PBE0-D3(BJ)": -1.06, "r²SCAN-D4": -1.01, "B2GP-PLYP-D3(BJ)": -1.06, "CCSD(T)": -1.22}], "agreement": {"margin": 0.05, "all methods": {"on_each_member's_sign": {"agree": 3, "disagree": 0}, "on_each_pair's_order": {"agree": 3, "disagree": 0}}, "PBE0-D3(BJ) against ωB97M-V": {"on_each_member's_sign": {"agree": 3, "disagree": 0}, "on_each_pair's_order": {"agree": 3, "disagree": 0}, "mean_difference": 0.15, "mean_absolute_difference_as_percent_of_the_mean_size": 29.0, "mean_absolute_difference_in_changes_between_members_as_percent_of_their_mean_size": 13.1}, "r²SCAN-D4 against ωB97M-V": {"on_each_member's_sign": {"agree": 3, "disagree": 0}, "on_each_pair's_order": {"agree": 3, "disagree": 0}, "mean_difference": 0.253, "mean_absolute_difference_as_percent_of_the_mean_size": 49.0, "mean_absolute_difference_in_changes_between_members_as_percent_of_their_mean_size": 24.8}, "B2GP-PLYP-D3(BJ) against ωB97M-V": {"on_each_member's_sign": {"agree": 3, "disagree": 0}, "on_each_pair's_order": {"agree": 3, "disagree": 0}, "mean_difference": 0.11, "mean_absolute_difference_as_percent_of_the_mean_size": 21.3, "mean_absolute_difference_in_changes_between_members_as_percent_of_their_mean_size": 13.9}, "CCSD(T) against ωB97M-V": {"on_each_member's_sign": {"agree": 3, "disagree": 0}, "on_each_pair's_order": {"agree": 3, "disagree": 0}, "mean_difference": 0.0467, "mean_absolute_difference_as_percent_of_the_mean_size": 11.6, "mean_absolute_difference_in_changes_between_members_as_percent_of_their_mean_size": 10.9}}}, {"quantity": "the threshold at 0 K of dissociative ionisation, in eV", "methods_and_checks": ["A threshold is the least energy that an electron has to bring for the parts at rest, with no barrier or resonance calculated, and a negative one means that the step gives out energy. Single points in PySCF, in a triple-zeta basis with diffuse functions (quadruple zeta for CCSD(T)), on ωB97X-D3(BJ) structures, with a shared spin–orbit shift and, unless the value is vertical, zero-point energy. A member may never have been made. Each ion has the lowest form that any start reached. Other isomers weren't searched for, and may lie lower. The check that follows covers only the members that are marked as within it. On 16 measured thresholds of dissociative ionisation (of halomethanes, three hydrides and three carbonyls), ωB97M-V is off by a mean of 0.25 eV (2.1%), which passes the limit of 3% that was set beforehand, as do its trends."], "members": [{"member": "e⁻ + IrHCl → IrH⁺ + Cl + 2 e⁻", "ωB97M-V": 12.22, "PBE0-D3(BJ)": 12.19, "r²SCAN-D4": 12.31, "B2GP-PLYP-D3(BJ)": 12.15, "CCSD(T)": 12.06}, {"member": "e⁻ + IrHCl2 → IrHCl⁺ + Cl + 2 e⁻", "ωB97M-V": 12.76, "PBE0-D3(BJ)": 12.83, "r²SCAN-D4": 13.04, "B2GP-PLYP-D3(BJ)": 12.81, "CCSD(T)": 12.81}, {"member": "e⁻ + IrHCl3 → IrHCl2⁺ + Cl + 2 e⁻", "ωB97M-V": 12.1, "PBE0-D3(BJ)": 12.0, "r²SCAN-D4": 12.01, "B2GP-PLYP-D3(BJ)": 12.06, "CCSD(T)": 12.03}], "agreement": {"margin": 0.05, "all methods": {"on_each_member's_sign": {"agree": 3, "disagree": 0}, "on_each_pair's_order": {"agree": 2, "disagree": 0, "too_close_to_tell": 1}}, "PBE0-D3(BJ) against ωB97M-V": {"on_each_member's_sign": {"agree": 3, "disagree": 0}, "on_each_pair's_order": {"agree": 3, "disagree": 0}, "mean_difference": -0.02, "mean_absolute_difference_as_percent_of_the_mean_size": 0.5, "mean_absolute_difference_in_changes_between_members_as_percent_of_their_mean_size": 25.8}, "r²SCAN-D4 against ωB97M-V": {"on_each_member's_sign": {"agree": 3, "disagree": 0}, "on_each_pair's_order": {"agree": 3, "disagree": 0}, "mean_difference": 0.0933, "mean_absolute_difference_as_percent_of_the_mean_size": 1.2, "mean_absolute_difference_in_changes_between_members_as_percent_of_their_mean_size": 56.1}, "B2GP-PLYP-D3(BJ) against ωB97M-V": {"on_each_member's_sign": {"agree": 3, "disagree": 0}, "on_each_pair's_order": {"agree": 3, "disagree": 0}, "mean_difference": -0.02, "mean_absolute_difference_as_percent_of_the_mean_size": 0.4, "mean_absolute_difference_in_changes_between_members_as_percent_of_their_mean_size": 18.2}, "CCSD(T) against ωB97M-V": {"on_each_member's_sign": {"agree": 3, "disagree": 0}, "on_each_pair's_order": {"agree": 2, "disagree": 0, "too_close_to_tell": 1}, "mean_difference": -0.06, "mean_absolute_difference_as_percent_of_the_mean_size": 0.8, "mean_absolute_difference_in_changes_between_members_as_percent_of_their_mean_size": 31.8}}}, {"quantity": "the threshold at 0 K of dissociative attachment, with the electron on what remains, in eV", "methods_and_checks": ["A threshold is the least energy that an electron has to bring for the parts at rest, with no barrier or resonance calculated, and a negative one means that the step gives out energy. Single points in PySCF, in a triple-zeta basis with diffuse functions (quadruple zeta for CCSD(T)), on ωB97X-D3(BJ) structures, with a shared spin–orbit shift and, unless the value is vertical, zero-point energy. A member may never have been made. Each ion has the lowest form that any start reached. Other isomers weren't searched for, and may lie lower. Thresholds of attachment aren't checked against measurements."], "members": [{"member": "e⁻ + IrHCl → IrH⁻ + Cl", "note": "ωB97M-V is 0.37 eV from CCSD(T) for this value, so the main value is unsure. In the reference determinant of B2GP-PLYP-D3(BJ), IrH⁻ is a mixture of spins (⟨S²⟩ is 1.06, against 0.75 for a pure doublet), which makes B2GP-PLYP-D3(BJ) less sure.", "ωB97M-V": 2.27, "PBE0-D3(BJ)": 2.19, "r²SCAN-D4": 2.18, "B2GP-PLYP-D3(BJ)": 2.16, "CCSD(T)": 1.9}, {"member": "e⁻ + IrHCl2 → IrHCl⁻ + Cl", "ωB97M-V": 0.98, "PBE0-D3(BJ)": 1.26, "r²SCAN-D4": 1.45, "B2GP-PLYP-D3(BJ)": 1.07, "CCSD(T)": 1.05}, {"member": "e⁻ + IrHCl3 → IrHCl2⁻ + Cl", "ωB97M-V": -0.67, "PBE0-D3(BJ)": -0.36, "r²SCAN-D4": -0.14, "B2GP-PLYP-D3(BJ)": -0.5, "CCSD(T)": -0.67}], "agreement": {"margin": 0.05, "all methods": {"on_each_member's_sign": {"agree": 3, "disagree": 0}, "on_each_pair's_order": {"agree": 3, "disagree": 0}}, "PBE0-D3(BJ) against ωB97M-V": {"on_each_member's_sign": {"agree": 3, "disagree": 0}, "on_each_pair's_order": {"agree": 3, "disagree": 0}, "mean_difference": 0.17, "mean_absolute_difference_as_percent_of_the_mean_size": 17.1, "mean_absolute_difference_in_changes_between_members_as_percent_of_their_mean_size": 13.3}, "r²SCAN-D4 against ωB97M-V": {"on_each_member's_sign": {"agree": 3, "disagree": 0}, "on_each_pair's_order": {"agree": 3, "disagree": 0}, "mean_difference": 0.303, "mean_absolute_difference_as_percent_of_the_mean_size": 27.8, "mean_absolute_difference_in_changes_between_members_as_percent_of_their_mean_size": 21.1}, "B2GP-PLYP-D3(BJ) against ωB97M-V": {"on_each_member's_sign": {"agree": 3, "disagree": 0}, "on_each_pair's_order": {"agree": 3, "disagree": 0}, "mean_difference": 0.05, "mean_absolute_difference_as_percent_of_the_mean_size": 9.4, "mean_absolute_difference_in_changes_between_members_as_percent_of_their_mean_size": 9.5}, "CCSD(T) against ωB97M-V": {"on_each_member's_sign": {"agree": 3, "disagree": 0}, "on_each_pair's_order": {"agree": 3, "disagree": 0}, "mean_difference": -0.1, "mean_absolute_difference_as_percent_of_the_mean_size": 11.2, "mean_absolute_difference_in_changes_between_members_as_percent_of_their_mean_size": 15.0}}}]}